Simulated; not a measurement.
{"fragment": "CCCHCHCC", "formula": "C6H2", "face": "Ir(100)", "about": "Part of a network of reactions for the thermal atomic layer deposition of Ir on itself. The slab was cut from the crystal at rev-vdW-DF2's lattice (a = 3.859 Å), and is 7.7 Å thick, with its lowest 60% of atoms held. In rev-vdW-DF2 its surface energy is 22% above that of the lowest face that was tried, (111). In rev-vdW-DF2's tests of this slab with Cl, CO and an adatom, a finer k-mesh than the energies' moved an energy of adsorption by up to 0.009 eV (0.5%), a wider cell (where the site was the same) by 0.02 eV (0.9%), and more held layers by 0.06 eV (3.3%), where the percentages are of those energies' mean size. This face is as it was cut. A real clean Ir(100) takes on a denser, nearly hexagonal top layer, which many adsorbates undo, and which wasn't calculated.", "method": "Plane-wave PAW DFT. rev-vdW-DF2 made the structures and vibrations, from starts that learned potentials proposed, and r²SCAN+rVV10, optB88-vdW and RPBE are single points on those structures. optB88-vdW is close kin to rev-vdW-DF2, so their agreement shows little, and RPBE has no dispersion, so it binds large fragments too weakly. A star marks what is adsorbed. Each fragment is alone in its cell on a clean face, where a film that grows is crowded and rough. Energies are electronic, with no zero-point energy unless they say so. The slab is Ir80, with its lowest 48 atoms held, in a cell of 1.19 nm² by 25 Å, with a dipole correction. Its k-mesh is 2×2 shifted for structures and 3×3 shifted for energies, which are extrapolated from a Gaussian smearing of 0.2 eV. Each energy had a search for lower electronic states. rev-vdW-DF2's also tested for a magnet, and the other methods have spin only where it found one. Free molecules and solids were relaxed in rev-vdW-DF2 too, in cells and meshes of their own, and each method has one cutoff for them and the slab. Atoms count as bonded within 1.22 times the sum of their covalent radii plus 0.1 Å, and hollows of different stacking aren't told apart. Wavenumbers are with the slab held still, so by the reduced mass the stretch of a bond to one of its atoms is too low, by up to about half where that atom is much the lighter.", "search": "The learned potential PET-MAD relaxed 112 starts, which were made by docking it at random sites. It then tried 96 changes to the lowest. Another learned potential relaxed 144 more starts. DFT relaxed 4 of the proposed structures.", "known_errors": ["Against 9 binding energies of H, O and small molecules on Ru, Rh and Ir, derived from measurements, the mean absolute error was 0.33 eV (29% of the mean size) in rev-vdW-DF2, 0.49 (43%) in r²SCAN+rVV10, 0.33 (29%) in optB88-vdW and 0.29 (25%) in RPBE. In rev-vdW-DF2, all of them were too strong. RPBE's error is mostly that of NH₃ and two alkanes, which it binds too weakly or not at all. In rev-vdW-DF2, 7 differences between them of over 0.2 eV (0.61 on average) were 25% off, and 100% had the right sign. So rev-vdW-DF2 missed our pass mark (0.2 eV and 25%, with differences under 50% off and 85% right in sign). Trends between faces are barely tested. No measured case had a halogen, a precursor or a large ligand, or was on Mo or a compound.", "A random 75 early fragments were searched again, about three times as hard and from another seed. In rev-vdW-DF2 that found a state over 0.1 eV lower (3% of a mean formation energy) in 6 of them, by at most 0.8 eV. The larger ones among them had had about 50 to 65 starts on PET-MAD, where later ones have 112."], "first_starts_that_became_something_else_on_PET-MAD": {"CCCHCCC* + H*": 1, "cyclo[CCCCCHCH]*": 1, "cyclo[C(C)C(C)CHCH]*": 1}, "formation_energy_eV": {"reaction": "6 CH4(g) → CCCHCHCC* + 11 H2(g)", "rev-vdW-DF2": 5.81, "r²SCAN+rVV10": 6.35, "optB88-vdW": 6.08, "RPBE": 7.86, "range": "2.05 eV, 31% of their mean size (0.54 eV without RPBE)", "signs": "agree"}, "in_rev-vdW-DF2": {"bonded": "C to 3 Ir (×2); C to 2 Ir (×2); C to 1 Ir (×2)", "bonds_to_the_slab_Å": {"C1–Ir(s)": [2.02, 2.04, 2.48], "C2–Ir(s)": [2.02, 2.17], "C3–Ir(s)": [2.23], "C5–Ir(s)": [2.23], "C7–Ir(s)": [2.02, 2.17], "C8–Ir(s)": [2.02, 2.04, 2.48]}, "own_bonds_Å": {"C1–C2": 1.43, "C2–C3": 1.44, "C3–H4": 1.1, "C3–C5": 1.48, "C5–H6": 1.1, "C5–C7": 1.44, "C7–C8": 1.43}, "bader_charge_e": -1.0, "bader_charges_e": {"C1": -0.31, "C2": -0.24, "C3": -0.04, "H4": 0.08, "C5": -0.04, "H6": 0.08, "C7": -0.24, "C8": -0.31}, "work_function_eV": {"clean": 5.81, "with_it": 5.23}, "d_band_centre_of_the_bonded_atoms_when_clean_eV": -2.02, "largest_move_of_a_slab_atom_Å": 0.16, "wavenumbers_cm-1": "187 266 303 366 390 420 424 451 498 507 536 580 708 815 865 882 996 1094 1241 1254 1344 1381 3033 3046", "poses_and_their_eV_above_it_on_the_structures_mesh": [["C to 3 Ir (×2); C to 2 Ir (×2); C to 1 Ir (×2)", 0.0], ["C to 2 Ir (×4)", 0.23], ["C to 2 Ir (×4)", 0.34], ["C to 4 Ir (×2); C to 2 Ir (×2)", 0.37]], "structure_Å": "C1 0.00 0.00 1.18; C2 -1.39 0.08 1.52; C3 -2.28 -0.87 2.13; H4 -1.84 -1.56 2.86; C5 -3.76 -0.87 2.13; H6 -4.20 -1.55 2.86; C7 -4.65 0.08 1.52; C8 -6.04 0.00 1.18; Ir(s) -1.68 1.44 0.06; Ir(s) 1.05 -1.38 0.11; Ir(s) 1.06 1.35 0.10; Ir(s) -1.68 -1.52 0.08; Ir(s) -4.36 -1.52 0.08; Ir(s) -4.36 1.44 0.06; Ir(s) -7.10 -1.38 0.11; Ir(s) -7.10 1.35 0.10"}, "run_times": ["a search for a fragment's poses with the learned potential PET-MAD (88 atoms): 715 s on 16 vCPUs (Intel Xeon).", "relaxations with a learned potential, and not DFT (88 atoms): 11 s on one shared H100.", "rev-vdW-DF2 relaxation of a slab, 5 runs (80 to 88 atoms): 58 to 409 s each on 16 vCPUs (AMD EPYC, Intel Xeon).", "rev-vdW-DF2 single point on a slab, with a search for lower electronic states, 3 runs (80 to 88 atoms): 29 to 641 s each on 16 vCPUs (AMD EPYC).", "r²SCAN+rVV10 single point on a slab, with a search for lower electronic states, 2 runs (80 to 88 atoms): 193 to 640 s each on 16 vCPUs (AMD EPYC, Intel Xeon).", "optB88-vdW single point on a slab, with a search for lower electronic states, 2 runs (80 to 88 atoms): 49 to 265 s each on 16 vCPUs (AMD EPYC, Intel Xeon).", "RPBE single point on a slab, with a search for lower electronic states, 2 runs (80 to 88 atoms): 56 to 191 s each on 16 vCPUs (AMD EPYC, Intel Xeon).", "rev-vdW-DF2 force constants of an adsorbate by finite differences in the DFT code, 2 runs (88 atoms): 456 to 689 s each on 16 vCPUs (AMD EPYC, Intel Xeon)."]}